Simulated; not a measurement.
{"formula": "GaSnGe2", "space_group": "I-42d", "property": "optical response and colour of a metal", "method": {"name": "r²SCAN", "program": "dft", "known_error": "In our tests on 21 metals, its reflectance near 633 nm missed the measured one by 4 percentage points in the median, but by 19 to 28 in copper, TiN and AuAl₂, and in an earlier test by 38 in VN."}, "notes": ["The spectrum is that of independent particles, without local fields or spin–orbit coupling. The free electrons' damping isn't calculated, but taken as 0.1 eV. The transitions between bands are smeared by 0.1 eV, and their lifetimes, which would smooth peaks and dips, are left out.", "A reflectance is a flat surface's at normal incidence, and the colour is that of its mirror reflection in daylight. They and ε are means over polarisations. The film is free-standing and has that mean ε, and the sunlight is AM1.5G. The sphere is far smaller than the wavelength, and a value for a range is a mean over photon energy. The dip is the lowest clear local minimum from 390 to 750 nm, and its place is only rough.", "The lowest plasmon is taken as the first energy at which ε₁ rises through zero with an ε₂ under 2, or under 5 if that zero is sharp. The strongest peak of energy loss can lie far higher. Over 8 eV ε₁ often grazes zero, so the plasmon can be many eV wide, and another zero could have counted. Its energy hasn't been tested against measurement.", "The remaining notes are on the crystal's structure and ground state.", "r²SCAN puts grey tin, the reference for Sn, about 0.1 eV per atom too far below white tin, the metal (against the real difference in Mehl et al., arXiv:2010.07168). So a metal's formation energy can be about 0.1 eV too high for each Sn atom, as our fit to measured intermetallics also finds, with a wide scatter. That changes its energy above the hull only where elemental Sn is a competing phase."], "values": {"unscreened_plasma_energy_of_free_electrons_eV": 5.09, "polarisation_of_plasmon_and_onset": "none, as they are those of the mean ε", "lowest_plasmon_eV": 14.42, "interband_onset_eV": null, "reflectance_percent": {"450 nm": 31, "550 nm": 28, "633 nm": 29, "650 nm": 29}, "permittivity_at_633_nm": {"ε1": 3.4, "ε2": 6.7}, "dip_in_reflectance": {"wavelength_nm": 540, "reflectance_percent": 28}, "interband_ε2": {"0.5 eV": 6.8, "0.75 eV": 3.2, "1 eV": 5.2, "1.25 eV": 7.7, "1.5 eV": 8.3, "2 eV": 6.4, "3 eV": 7.4, "5 eV": 10}, "colour_CIELAB": {"L*": 60, "a*": 2, "b*": -4, "C*": 4}, "sunlight_absorbed_by_an_opaque_piece_percent": 53, "daylight_through_a_10_nm_film_percent": 52, "width_of_hyperbolic_range_eV": 0.0, "absorption_of_a_small_sphere_in_water_um2_per_um3": {"400 to 700 nm": 12, "700 to 1350 nm": 14}, "mean_interband_ε2_from_800_to_2500_nm": 5.9}, "structure": {"cell": {"a": 5.91, "c": 11.824}, "sites": [["Ga", "4a", 0, 0, 0], ["Sn", "4b", 0, 0, 0.5], ["Ge", "8d", 0.2239, 0.25, 0.125]], "relaxed_in": "r²SCAN", "starting_structure": "a calculated one from the Alexandria database"}, "ground_state": {"method": "r²SCAN", "program": "dft", "energy_above_hull_meV_per_atom": 91, "magnetic_order": "none"}, "notes_on_the_results": {"notes": ["The mean ε₁ first rises through zero at 1.70 eV, but with an ε₂ of 6.7 that is too damped to count as a plasmon. The lowest zero that is sharp, or has little loss, is the plasmon at 14.42 eV.", "Up to 8 eV, the mean ε₂ of the transitions between bands has local peaks of 8.4 at 1.4 eV and 34 at 3.9 eV. It is already over 1 at 0.3 eV, the lowest energy that is looked at, so no onset is given. A clear window, in which it stays under 1 just above the plasmon, is looked for only where the plasmon lies under 5 eV.", "Between 0.5 and 5 eV, a small sphere of it in water absorbs with its most prominent peak at 1.68 eV, where its cross-section for each volume is 21 μm² per μm³ and ε is −0.73 + 7.0i for the polarisation that absorbs most. By 5 eV that cross-section has risen further, to 51. The sphere's plasmon needs ε₁ near −3.5 and a small ε₂."]}, "run_times": {"this_property": ["r²SCAN single point with independent-particle optics (8 atoms, 288 k-points, 144-point k-mesh for the optics, 114 bands, k·p interpolation between the k-points): 1.8 min on 4 vCPUs (Intel Xeon)."]}}